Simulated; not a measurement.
{"series": "On CuCl₂(001), one Cu atom takes one tfac after another", "what_changes": "their number", "about": "These values are gathered from the members' own records, and the series may have further members that aren't given here. A pair of members is compared in the methods that have both. The methods disagree on it if two put it in opposite orders, each by more than any stated margin, and it's otherwise too close to tell if one is within that margin. Signs are counted likewise. A percentage is null where the mean size is within the margin. Agreement between methods doesn't show that they're right.", "quantities": [{"quantity": "the energy to take up the last ligand from its acid, in eV", "methods_and_checks": ["A model of a step in thermal atomic layer etching. Materials and reagents are varied systematically, so this pair needn't be a known or workable etch. Each value is the energy of its equation's right side less the left, so a large positive one is a very unfavourable step. What isn't in square brackets is a gas. Each gas is the one written molecule, though some would condense or form dimers, as those of Al and Ga do strongly. Plane-wave PAW DFT, with no zero-point terms. Learned potentials proposed the structures, r²SCAN+rVV10 converged them, and any other method is a single point on those. RPBE has no dispersion term, so can put a state that dispersion binds, as it does a large adsorbed molecule, far too high. This sort missed our check against the temperatures at which chlorosilanes and TiCl₄ begin to etch fluoride powders, which tests only an order. Over 17 cases, the energy of an atom's whole removal from one flat face in r²SCAN+rVV10 put 28 of 38 like pairs (74%) in the measured order, where the mark was 75% and chance gives 50%. Those cases rest on seven slabs, and no other ligand or sort of surface was tested. With two or more ligands on the atom, one search alone can miss a far lower form. "], "members": [{"member": "1", "note": "[surface] + Htfac → [Cu with 1 tfac] + HCl. tfac is trifluoroacetylacetonate. RPBE and rev-vdW-DF2 are less sure here.", "r²SCAN+rVV10": 1.16, "HSE06-D3(BJ)": 1.21, "rev-vdW-DF2": 1.11}, {"member": "2", "note": "[Cu with 1 tfac] + Htfac → [Cu with 2 tfac] + HCl. On the surface CuC₁₀H₈O₄F₆ is held as a cation, with a Bader charge of +0.4. With 2 tfac, the Cu atom has moved 4.6 Å from its site, and is already partly removed. In the surface with 2 tfac on its Cu atom and 2 Cl fewer, the gap has all but closed in r²SCAN+rVV10, and the methods can differ much over that. tfac is trifluoroacetylacetonate. RPBE and rev-vdW-DF2 are less sure here. Its own record lists a doubt.", "r²SCAN+rVV10": 0.59, "HSE06-D3(BJ)": 1.27, "rev-vdW-DF2": 0.11}]}, {"quantity": "the energy for the atom to leave with its ligands, in eV", "methods_and_checks": ["A model of a step in thermal atomic layer etching. Materials and reagents are varied systematically, so this pair needn't be a known or workable etch. Each value is the energy of its equation's right side less the left, so a large positive one is a very unfavourable step. What isn't in square brackets is a gas. Each gas is the one written molecule, though some would condense or form dimers, as those of Al and Ga do strongly. Plane-wave PAW DFT, with no zero-point terms. Learned potentials proposed the structures, r²SCAN+rVV10 converged them, and any other method is a single point on those. RPBE has no dispersion term, so can put a state that dispersion binds, as it does a large adsorbed molecule, far too high. This sort missed our check against the temperatures at which chlorosilanes and TiCl₄ begin to etch fluoride powders, which tests only an order. Over 17 cases, the energy of an atom's whole removal from one flat face in r²SCAN+rVV10 put 28 of 38 like pairs (74%) in the measured order, where the mark was 75% and chance gives 50%. Those cases rest on seven slabs, and no other ligand or sort of surface was tested. With two or more ligands on the atom, one search alone can miss a far lower form. "], "members": [{"member": "1", "note": "[Cu with 1 tfac] → [vacancy] + CuCl(tfac). HSE06-D3(BJ), RPBE and rev-vdW-DF2 are less sure here.", "r²SCAN+rVV10": 2.01, "HSE06-D3(BJ)": 2.14, "rev-vdW-DF2": 1.51}, {"member": "2", "note": "[Cu with 2 tfac] → [vacancy] + Cu(tfac)₂. On the surface CuC₁₀H₈O₄F₆ is held as a cation, with a Bader charge of +0.4. With 2 tfac, the Cu atom has moved 4.6 Å from its site, and is already partly removed. In the surface with 2 tfac on its Cu atom and 2 Cl fewer, the gap has all but closed in r²SCAN+rVV10, and the methods can differ much over that. HSE06-D3(BJ), RPBE and rev-vdW-DF2 are less sure here. Its own record lists a doubt.", "r²SCAN+rVV10": 1.27, "HSE06-D3(BJ)": 0.78, "rev-vdW-DF2": 1.41, "RPBE": -0.52}]}, {"quantity": "the energy of the whole removal from this site, in eV", "methods_and_checks": ["A model of a step in thermal atomic layer etching. Materials and reagents are varied systematically, so this pair needn't be a known or workable etch. Each value is the energy of its equation's right side less the left, so a large positive one is a very unfavourable step. What isn't in square brackets is a gas. Each gas is the one written molecule, though some would condense or form dimers, as those of Al and Ga do strongly. Plane-wave PAW DFT, with no zero-point terms. Learned potentials proposed the structures, r²SCAN+rVV10 converged them, and any other method is a single point on those. RPBE has no dispersion term, so can put a state that dispersion binds, as it does a large adsorbed molecule, far too high. This sort missed our check against the temperatures at which chlorosilanes and TiCl₄ begin to etch fluoride powders, which tests only an order. Over 17 cases, the energy of an atom's whole removal from one flat face in r²SCAN+rVV10 put 28 of 38 like pairs (74%) in the measured order, where the mark was 75% and chance gives 50%. Those cases rest on seven slabs, and no other ligand or sort of surface was tested. With two or more ligands on the atom, one search alone can miss a far lower form. "], "members": [{"member": "1", "note": "[surface] + Htfac → [vacancy] + CuCl(tfac) + HCl. HSE06-D3(BJ), RPBE and rev-vdW-DF2 are less sure here.", "r²SCAN+rVV10": 3.17, "HSE06-D3(BJ)": 3.35, "rev-vdW-DF2": 2.62, "RPBE": 1.22}, {"member": "2", "note": "[surface] + 2 Htfac → [vacancy] + Cu(tfac)₂ + 2 HCl. HSE06-D3(BJ), RPBE and rev-vdW-DF2 are less sure here. Its own record lists a doubt.", "r²SCAN+rVV10": 3.02, "HSE06-D3(BJ)": 3.27, "rev-vdW-DF2": 2.63, "RPBE": 1.41}], "agreement": {"margin": 0.03, "all methods but RPBE": {"on_each_member's_sign": {"agree": 2, "disagree": 0}, "on_each_pair's_order": {"agree": 0, "disagree": 0, "too_close_to_tell": 1}}, "all methods": {"on_each_member's_sign": {"agree": 2, "disagree": 0}, "on_each_pair's_order": {"agree": 0, "disagree": 1}}, "HSE06-D3(BJ) against r²SCAN+rVV10": {"on_each_member's_sign": {"agree": 2, "disagree": 0}, "on_each_pair's_order": {"agree": 1, "disagree": 0}, "mean_difference": 0.215, "mean_absolute_difference_as_percent_of_the_mean_size": 6.9, "mean_absolute_difference_in_changes_between_members_as_percent_of_their_mean_size": 46.7}, "rev-vdW-DF2 against r²SCAN+rVV10": {"on_each_member's_sign": {"agree": 2, "disagree": 0}, "on_each_pair's_order": {"agree": 0, "disagree": 0, "too_close_to_tell": 1}, "mean_difference": -0.47, "mean_absolute_difference_as_percent_of_the_mean_size": 15.2, "mean_absolute_difference_in_changes_between_members_as_percent_of_their_mean_size": 106.7}, "RPBE against r²SCAN+rVV10": {"on_each_member's_sign": {"agree": 2, "disagree": 0}, "on_each_pair's_order": {"agree": 0, "disagree": 1}, "mean_difference": -1.78, "mean_absolute_difference_as_percent_of_the_mean_size": 57.5, "mean_absolute_difference_in_changes_between_members_as_percent_of_their_mean_size": 226.7}}}, {"quantity": "the energy of the whole removal from the bulk crystal, in eV", "methods_and_checks": ["A model of a step in thermal atomic layer etching. Materials and reagents are varied systematically, so this pair needn't be a known or workable etch. Each value is the energy of its equation's right side less the left, so a large positive one is a very unfavourable step. What isn't in square brackets is a gas. Each gas is the one written molecule, though some would condense or form dimers, as those of Al and Ga do strongly. Plane-wave PAW DFT, with no zero-point terms. Learned potentials proposed the structures, r²SCAN+rVV10 converged them, and any other method is a single point on those. RPBE has no dispersion term, so can put a state that dispersion binds, as it does a large adsorbed molecule, far too high. This sort missed our check against the temperatures at which chlorosilanes and TiCl₄ begin to etch fluoride powders, which tests only an order. Over 17 cases, the energy of an atom's whole removal from one flat face in r²SCAN+rVV10 put 28 of 38 like pairs (74%) in the measured order, where the mark was 75% and chance gives 50%. Those cases rest on seven slabs, and no other ligand or sort of surface was tested. With two or more ligands on the atom, one search alone can miss a far lower form. "], "members": [{"member": "1", "note": "[Cu's share of the crystal] + Htfac → CuCl(tfac) + HCl.", "r²SCAN+rVV10": 1.62, "HSE06-D3(BJ)": 1.75, "rev-vdW-DF2": 1.39, "RPBE": 0.49}, {"member": "2", "note": "[Cu's share of the crystal] + 2 Htfac → Cu(tfac)₂ + 2 HCl. Its own record lists a doubt.", "r²SCAN+rVV10": 1.47, "HSE06-D3(BJ)": 1.67, "rev-vdW-DF2": 1.41, "RPBE": 0.68}], "agreement": {"margin": 0.03, "all methods but RPBE": {"on_each_member's_sign": {"agree": 2, "disagree": 0}, "on_each_pair's_order": {"agree": 0, "disagree": 0, "too_close_to_tell": 1}}, "all methods": {"on_each_member's_sign": {"agree": 2, "disagree": 0}, "on_each_pair's_order": {"agree": 0, "disagree": 1}}, "HSE06-D3(BJ) against r²SCAN+rVV10": {"on_each_member's_sign": {"agree": 2, "disagree": 0}, "on_each_pair's_order": {"agree": 1, "disagree": 0}, "mean_difference": 0.165, "mean_absolute_difference_as_percent_of_the_mean_size": 10.7, "mean_absolute_difference_in_changes_between_members_as_percent_of_their_mean_size": 46.7}, "rev-vdW-DF2 against r²SCAN+rVV10": {"on_each_member's_sign": {"agree": 2, "disagree": 0}, "on_each_pair's_order": {"agree": 0, "disagree": 0, "too_close_to_tell": 1}, "mean_difference": -0.145, "mean_absolute_difference_as_percent_of_the_mean_size": 9.4, "mean_absolute_difference_in_changes_between_members_as_percent_of_their_mean_size": 113.3}, "RPBE against r²SCAN+rVV10": {"on_each_member's_sign": {"agree": 2, "disagree": 0}, "on_each_pair's_order": {"agree": 0, "disagree": 1}, "mean_difference": -0.96, "mean_absolute_difference_as_percent_of_the_mean_size": 62.1, "mean_absolute_difference_in_changes_between_members_as_percent_of_their_mean_size": 226.7}}}]}